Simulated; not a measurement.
{"formula": "K2Mg(CO3)2", "space_group": "R-3m", "property": "relaxed structure and ground state", "method": {"name": "AM05", "program": "VASP 6.6.1", "in_general": "The crystal is relaxed with density functional theory in VASP, a plane-wave PAW code, using AM05, a GGA functional, with spin. DFT starts from a learned potential's guess (PET-MAD or PET-OMat) where that lies near the starting structure, and from the starting structure too where the guess goes far. A few collinear magnetic orders are tried wherever a moment survives, and the relaxation keeps the starting symmetry unless such an order lowers it. All this is at 0 K, for perfectly ordered crystals, without zero-point energy, spin–orbit coupling, a Hubbard U or long-range dispersion forces. VASP gives the energies, forces and stresses, and our own optimiser moves the atoms and the cell, with the stress corrected for the finite cutoff."}, "values": {"volume_Å3_per_atom": 12.35, "density_g_per_cm3": 2.72, "band_gap_eV": 4.1, "least_direct_gap_eV": 4.1, "magnetic_order": "none"}, "structure": {"cell": {"a": 5.175, "c": 17.571}, "sites": [["K", "6c", 0, 0, 0.2118], ["Mg", "3a", 0, 0, 0], ["C", "6c", 0, 0, 0.4033], ["O", "18h", 0.1442, 0.8558, 0.5954]], "relaxed_in": "AM05", "starting_structure": "a calculated one from the Materials Project", "before_relaxation": {"space_group": "R-3m", "cell": {"a": 5.16, "c": 17.102}, "sites": [["K", "6c", 0, 0, 0.2105], ["Mg", "3a", 0, 0, 0], ["C", "6c", 0, 0, 0.4041], ["O", "18h", 0.1446, 0.8554, 0.5947]]}}, "notes_on_the_results": {"notes": ["Relaxed K₂Mg(CO₃)₂: space group R-3m, 11 atoms in the primitive cell, 12.35 Å³ per atom, 2.72 g/cm³", "Neighbours: K has 9 O (6 at 2.74 and 3 at 3.00 Å) and 4 C (3 at 3.12 and 1 at 3.36 Å) [3 more C at 3.89 Å]. Mg has 6 O at 2.11 Å [MgO₆ octahedron]. C has 3 O at 1.29 Å and 4 K (3 at 3.12 and 1 at 3.36 Å). O has 1 C at 1.29 Å, 1 Mg at 2.11 Å and 3 K (2 at 2.74 and 1 at 3.00 Å). The shortest K–K distance is 3.38 Å and K–Mg 3.67 Å.", "Elemental C couldn't be calculated in AM05, so there is no formation energy.", "Elemental O couldn't be calculated in AM05, so there is no formation energy.", "Magnetism: no moments survive from a start with parallel spins.", "Band gap (AM05): 4.10 eV, direct, at Γ."]}, "run_times": {"this_calculation": ["VASP, AM05 single point, 2 runs (11 atoms): 28 s (50 k-points, spin-polarised, light settings) and 29 s (196 k-points) on 16 vCPUs.", "The learned potential PET-OMat, finite-difference Hessian to precondition DFT's relaxation (11 atoms): 8 s on 4 vCPUs (AMD EPYC).", "VASP, AM05 relaxation (11 atoms, 50 k-points, 3 steps): 61 s on 16 vCPUs (AMD EPYC).", "VASP, AM05 single point with band energies (11 atoms, 108 k-points, bands at 68 k-points): 86 s on 16 vCPUs (AMD EPYC).", "Together these used 55 vCPU-minutes."]}}